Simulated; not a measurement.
{"formula": "Co2SeS3", "space_group": "P-3m1", "property": "band gap", "method": {"name": "HSE06, without phonons or spin–orbit coupling", "program": "dft", "known_error": "In our tests HSE06 closed several narrow gaps, of up to 0.3 eV, and an optical one of 0.75 eV. A zero can also be false where the real crystal has a lower symmetry."}, "notes": ["The calculation keeps the crystal's symmetry, so it could miss a gap that needs orbitals or charges to order, or atoms to pair."], "caution": "The crystal's structure or ground state is in some doubt; see the notes after the results.", "structure": {"cell": {"a": 6.645, "c": 4.902}, "sites": [["Co", "1a", 0, 0, 0], ["Co", "3e", 0.5, 0, 0], ["Se", "2d", "1/3", "2/3", 0.276], ["S", "6i", 0.1676, 0.8324, 0.7671]], "relaxed_in": "r²SCAN+rVV10", "starting_structure": "a calculated one from the Alexandria database"}, "values": {"band_gap_eV": 0.0}, "ground_state": {"method": "r²SCAN+rVV10", "program": "dft", "energy_above_hull_meV_per_atom": 116, "band_gap_eV": 0.0, "magnetic_order": "none"}, "notes_on_the_results": {"notes": ["The remaining notes are on the crystal's structure and ground state.", "The crystal's relaxation moved far from the starting structure.", "The crystal's relaxation began in space group C2/m with 12 atoms in the primitive cell, and ended within 0.03 Å of the higher symmetry of space group P-3m1."]}, "run_times": {"this_property": ["HSE06 single point with band energies (12 atoms, 80 k-points, bands at 12 k-points): 44 s on 16 vCPUs (AMD EPYC).", "HSE06 single point (12 atoms, 80 k-points): 26 s on 16 vCPUs (AMD EPYC).", "Together these used 19 vCPU-minutes."]}}